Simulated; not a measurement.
{"film": "amorphous Ta₂O₅", "guest": "Au", "charge": "+1", "method": "Plane-wave PAW DFT in our DFT code, at Γ, in fixed periodic cells with one added atom of the guest. Many starts were proposed by a learned potential, and r²SCAN found every structure here, with a cutoff of 330 eV, coarse grids and a held total spin. Energies are single points at those structures, with a free spin and the program's search for lower electronic states, in r²SCAN, r²SCAN+rVV10 and PBEsol at 570 eV, and in HSE06 and DD-PBE0 at 510 eV. (The cutoffs are smooth, and the program's warnings quote their upper ends, 10% higher.) Another method may prefer another site, spin or path than r²SCAN's. DD-PBE0 is PBE0 with 1/ε∞ of exact exchange, here 0.23. A full shell with a wide gap was tested for a magnetic state only in r²SCAN. There is no spin–orbit coupling, and no thermal or zero-point term. A cell's highest filled and lowest empty Kohn–Sham levels are given where they lie at the guest, shifted for its images, which can put them outside the gap.", "cells": "The film is modelled by 6 periodic cells, with no surface, which were chosen from 8 for a low energy and a wide gap. First the learned potential PET-MAD-S 1.6 quenched them from the melt at a median rate of about 70 K/ps, with springs to keep hot anions from pairing. r²SCAN, in an earlier build of our DFT code, then aged each by keeping whichever of over 100 local disturbances lowered it, and r²SCAN+rVV10 relaxed it to zero stress. This record uses 3 of them.", "check_against_measurements": "This film and charge haven't been checked. In the method's main check, which it missed, singly charged ions' barriers in SiO₂ and As₂Se₃ were about a quarter too low. Six looser comparisons were from 56% too low to 31% too high, and four disputed or doubtful measurements were missed by factors of 2 to 9.", "known_errors": "Cells' barriers scatter by a median 21% of their mean. A missed chain leaves a barrier too high, and a missed site too low. Searched twice as hard from another seed, 11 barriers under 2.8 eV moved by a mean of 7% (37% at worst). Higher ones are usually too high: 11 moved by a mean of 12% (39% at worst), mostly downwards. The RPA, at r²SCAN's structures, differed from 113 full shells' barriers by a mean of 4%, and VASP's r²SCAN from 14 barriers by 1%. In cells four times as large, 9 barriers at charge +1 moved by a mean of 1.4%, and 3 other saddles weren't found again. Real films have rarer and deeper traps, and other defects, than a few small cells do.", "film_alone": {"atoms_in_a_cell": {"O": 75, "Ta": 30}, "density_g_per_cm3": 7.82, "r²SCAN_permittivity_at_Γ_as_a_median_of_three_cells": {"static": 22.33, "optical": 4.35}, "gap_at_Γ_eV": {"r²SCAN": 3.74, "r²SCAN+rVV10": 3.73, "PBEsol": 3.27, "HSE06": 4.81, "DD-PBE0": 5.39}}, "definitions": "A cell's barrier is the highest top on the lowest chain of hops found that takes the guest from its lowest site to a site at least 10 Å away, and counts from the lowest site. The search, in r²SCAN, pulled the guest from the low sites in many directions, ran elastic bands between some of them, converged the saddles that mattered, and relaxed to both sides of each. The other methods were run only at the first site and r²SCAN's one or two highest tops, so they can miss their own highest. It's that atom's own barrier, with no field and no other defect. The charge is the whole cell's, and the barrier has no correction for its images. The film's strain energy is that of its atoms as they stand, with the guest taken away, over the untouched film. Its lasting change compares the last site with the first, each emptied and relaxed. Two of the film's atoms count as bonded up to 0.33 Å over their covalent radii's sum, unless both are Si, Ge, B or P and they share two or more N, O or C neighbours. A bond is listed as broken or made only if their distance also changes by over 0.5 Å, and a metal's contacts with metals, Si or Ge aren't listed.", "this_charge's_mean_energy_over_the_stablest_at_mid-gap_eV": {"r²SCAN": 0.0, "HSE06": 0.0}, "mean_barrier_eV": {"r²SCAN": 1.75, "r²SCAN+rVV10": 1.74, "PBEsol": 1.52, "HSE06": 1.72, "DD-PBE0": 1.72}, "methods_spread_percent_of_r²SCAN's": 13, "methods_agree_on_the_cells'_order": true, "rates": {"about": "log₁₀ of the rate a second of such a move, from each method's mean barrier, with an assumed prefactor of 10¹³ a second, no field, and the film and the charge unchanged. An error of 0.2 eV is 1.5 powers of ten at 400 °C.", "100 °C": {"r²SCAN": -10.6, "r²SCAN+rVV10": -10.5, "PBEsol": -7.5, "HSE06": -10.2, "DD-PBE0": -10.2, "r²SCAN's_slowest_and_fastest_cells": [-15.3, -4.5]}, "400 °C": {"r²SCAN": -0.1, "r²SCAN+rVV10": 0.0, "PBEsol": 1.6, "HSE06": 0.1, "DD-PBE0": 0.1, "r²SCAN's_slowest_and_fastest_cells": [-2.7, 3.3]}}, "by_cell": {"cell 1": {"search": "195 pulls and 8 bands met 98 sites and 13 converged saddles, in 5,972 force calls, of which the last 3,880 gained little or nothing.", "barrier_eV": {"r²SCAN": 1.85, "r²SCAN+rVV10": 1.84, "PBEsol": 1.66, "HSE06": 1.83, "DD-PBE0": 1.82}, "r²SCAN": {"lowest_site": {"film's_bonds_changed": {"broken": {"Ta–O": 4}, "made": {"Ta–O": 5}}, "neighbours_Å": "O 2.00, O 2.00", "guest's_Bader_charge_e": 0.51, "cell's_moment_μB": 0, "highest_filled_level": {"over_the_film's_valence_edge_eV": 0.55, "share_on_the_guest": 0.6}, "film's_strain_energy_eV": 0.61, "atoms_within_3.6_Å_of_the_guest_xyz": "O 1.95 0.03 -0.44; O -1.91 -0.19 0.57; O -0.65 -2.75 0.20; O -1.97 2.14 -0.78; O 1.09 1.92 -2.13; Ta 2.68 1.17 0.91; Ta -1.93 -2.02 1.37; O 1.45 2.41 1.39; O -0.10 -1.59 2.71; O 2.37 -0.18 2.28; O 1.93 -2.51 -0.98; Ta -0.69 2.36 -2.29; O 1.35 -0.95 -3.11; O -1.74 0.76 -2.98; Ta -3.27 1.38 0.26"}, "highest_top": {"distance_from_the_lowest_site_Å": 9.2, "film's_bonds_changed_since_then": {"broken": {"Ta–O": 1}}, "neighbours_Å": "O 2.08, O 2.40, O 2.45, O 2.56, O 2.56, Ta 2.70", "guest's_Bader_charge_e": 0.55, "cell's_moment_μB": 0, "highest_filled_level": {"over_the_film's_valence_edge_eV": 0.41, "share_on_the_guest": 0.52}, "lowest_empty_level": {"over_the_film's_valence_edge_eV": 3.35, "share_on_the_guest": 0.27}, "film's_strain_energy_eV": 0.56, "atoms_within_3.6_Å_of_the_guest_xyz": "O -0.34 1.04 -1.76; O 1.69 -1.60 0.61; O -0.26 0.47 2.39; O 2.14 1.14 0.81; O -2.24 -0.61 -1.07; Ta 1.04 -0.94 2.31; O -0.87 -2.52 0.45; O -2.06 2.01 0.77; O 2.35 -0.70 -2.00; Ta 3.15 -0.19 -0.14; Ta -1.05 2.27 2.27; Ta -2.15 0.70 -2.56; Ta -2.68 -2.15 -0.18; O 1.59 2.90 -1.08"}, "hops": [{"top_eV": 0.71, "neighbours_at_the_top_Å": "O 2.05, O 2.32, O 2.38", "next_site_eV": 0.04, "neighbours_there_Å": "O 2.00, O 2.00", "guest_moves_Å": 0.0, "film's_largest_move_Å": 0.4, "lesser_sites_passed": 1}, {"top_eV": 1.61, "neighbours_at_the_top_Å": "O 2.16, O 2.29, O 2.31, O 2.42", "next_site_eV": 0.24, "neighbours_there_Å": "O 2.04, O 2.05", "guest_moves_Å": 5.1, "film's_largest_move_Å": 0.4, "lesser_sites_passed": 2}, {"top_eV": 1.14, "neighbours_at_the_top_Å": "O 2.06, O 2.33, O 2.50", "next_site_eV": 0.7, "neighbours_there_Å": "O 2.02, O 2.04", "guest_moves_Å": 2.4, "film's_largest_move_Å": 0.7, "lesser_sites_passed": 1}, {"top_eV": 1.83, "neighbours_at_the_top_Å": "O 2.09, O 2.34, O 2.50, O 2.55, O 2.57", "next_site_eV": 1.3, "neighbours_there_Å": "O 2.00, O 2.06, O 2.56, O 2.62", "guest_moves_Å": 2.8, "film's_largest_move_Å": 0.3, "lesser_sites_passed": 1}, {"top_eV": 1.85, "neighbours_at_the_top_Å": "O 2.08, O 2.40, O 2.45, O 2.56, O 2.56, Ta 2.70", "next_site_eV": 1.38, "neighbours_there_Å": "O 1.98, O 2.08", "guest_moves_Å": 1.4, "film's_largest_move_Å": 0.5}, {"top_eV": 1.7, "neighbours_at_the_top_Å": "O 2.03, O 2.30, O 2.36", "next_site_eV": 1.36, "neighbours_there_Å": "O 2.00, O 2.03", "guest_moves_Å": 1.1, "film's_largest_move_Å": 0.4}], "film's_bonds_changed_at_the_end": "none", "lasting_change_in_the_film_eV": 0.0}}, "cell 2": {"search": "209 pulls and 9 bands met 68 sites and 9 converged saddles, in 4,943 force calls, of which the last 3,830 gained little or nothing.", "barrier_eV": {"r²SCAN": 2.09, "r²SCAN+rVV10": 2.08, "PBEsol": 1.83, "HSE06": 2.08, "DD-PBE0": 2.08}, "r²SCAN": {"lowest_site": {"film's_bonds_changed": "none", "neighbours_Å": "O 2.00, O 2.03", "guest's_Bader_charge_e": 0.54, "cell's_moment_μB": 0, "highest_filled_level": {"over_the_film's_valence_edge_eV": 0.29, "share_on_the_guest": 0.58}, "film's_strain_energy_eV": 0.8, "atoms_within_3.6_Å_of_the_guest_xyz": "O 0.64 1.23 1.45; O -1.09 -0.99 -1.40; Ta -2.71 -0.02 -0.82; O -2.67 0.02 1.14; O 1.72 -1.79 -1.66; O -2.12 1.60 -1.44; O 1.07 2.82 -0.84; O 0.57 -2.73 1.47; O -0.68 -0.29 3.21; O 3.04 -0.91 0.91; Ta 0.39 3.19 0.98; Ta 0.01 -2.33 -2.53"}, "highest_top": {"distance_from_the_lowest_site_Å": 9.0, "film's_bonds_changed_since_then": "none", "neighbours_Å": "O 2.13, O 2.21, O 2.23, O 2.47", "guest's_Bader_charge_e": 0.55, "cell's_moment_μB": 0, "highest_filled_level": {"over_the_film's_valence_edge_eV": 0.77, "share_on_the_guest": 0.48}, "film's_strain_energy_eV": 0.94, "atoms_within_3.6_Å_of_the_guest_xyz": "O -0.96 1.69 0.89; O 0.58 -1.86 1.05; O 0.44 -1.02 -1.93; O 1.06 1.92 -1.12; Ta 1.52 -2.20 -0.72; O -0.82 -0.09 2.65; Ta 0.10 2.97 0.03; O -2.53 -1.15 1.09; Ta -2.51 0.69 1.57; Ta 0.93 -1.20 2.83; O 3.07 -1.11 -0.12; O -1.87 0.89 -2.57; O -3.09 1.23 -0.27; O 1.93 0.41 2.74; Ta -0.94 -0.66 -3.23"}, "hops": [{"top_eV": 1.8, "neighbours_at_the_top_Å": "O 2.07, O 2.23, O 2.28, O 2.49, Ta 2.65", "next_site_eV": 0.02, "neighbours_there_Å": "O 2.02, O 2.05", "guest_moves_Å": 5.2, "film's_largest_move_Å": 0.3, "lesser_sites_passed": 2}, {"top_eV": 1.48, "neighbours_at_the_top_Å": "O 2.12, O 2.28, O 2.43, O 2.59", "next_site_eV": 1.02, "neighbours_there_Å": "O 2.04, O 2.06", "guest_moves_Å": 2.9, "film's_largest_move_Å": 0.4, "lesser_sites_passed": 2}, {"top_eV": 1.43, "top_is": "the highest point of a pull or a band, as no saddle converged", "neighbours_at_the_top_Å": "O 2.19, O 2.35, O 2.46, O 2.59, O 2.62, Ta 2.85", "next_site_eV": 1.03, "neighbours_there_Å": "O 2.01, O 2.05", "guest_moves_Å": 2.0, "film's_largest_move_Å": 0.3}, {"top_eV": 1.9, "neighbours_at_the_top_Å": "O 2.21, O 2.31, O 2.38, O 2.39", "next_site_eV": 1.75, "neighbours_there_Å": "O 2.07, O 2.08, O 2.44", "guest_moves_Å": 2.5, "film's_largest_move_Å": 0.5, "lesser_sites_passed": 2}, {"top_eV": 2.03, "neighbours_at_the_top_Å": "O 2.14, O 2.23, O 2.40, O 2.49", "next_site_eV": 1.83, "neighbours_there_Å": "O 2.00, O 2.02, O 2.57, O 2.59", "guest_moves_Å": 1.4, "film's_largest_move_Å": 0.3}, {"top_eV": 2.09, "neighbours_at_the_top_Å": "O 2.13, O 2.21, O 2.23, O 2.47", "next_site_eV": 0.47, "neighbours_there_Å": "O 2.01, O 2.01", "guest_moves_Å": 2.6, "film's_largest_move_Å": 0.3, "lesser_sites_passed": 1}], "film's_bonds_changed_at_the_end": "none", "lasting_change_in_the_film_eV": 0.0}}, "cell 3": {"search": "426 pulls and 43 bands met 77 sites and 19 converged saddles, in 9,535 force calls, of which the last 3,916 gained little or nothing.", "barrier_eV": {"r²SCAN": 1.3, "r²SCAN+rVV10": 1.31, "PBEsol": 1.08, "HSE06": 1.25, "DD-PBE0": 1.26}, "r²SCAN": {"lowest_site": {"film's_bonds_changed": "none", "neighbours_Å": "O 2.04, O 2.05", "guest's_Bader_charge_e": 0.52, "cell's_moment_μB": 0, "highest_filled_level": {"over_the_film's_valence_edge_eV": 0.38, "share_on_the_guest": 0.61}, "film's_strain_energy_eV": 0.75, "atoms_within_3.6_Å_of_the_guest_xyz": "O 0.46 0.58 -1.90; O -0.44 -0.24 1.99; Ta -1.40 1.45 2.16; O 2.04 -1.29 1.78; O -2.52 1.48 0.72; O -0.04 2.58 1.59; O -2.25 0.80 -1.92; O 2.04 2.29 -0.59; O 2.99 -0.38 -0.85; O 1.55 -2.62 -1.08; Ta 2.48 0.93 -1.94; Ta -0.97 0.23 -3.21; O -1.40 -2.66 -1.97"}, "highest_top": {"distance_from_the_lowest_site_Å": 3.6, "film's_bonds_changed_since_then": "none", "neighbours_Å": "O 2.08, O 2.18, O 2.38, O 2.56", "guest's_Bader_charge_e": 0.5, "cell's_moment_μB": 0, "highest_filled_level": {"over_the_film's_valence_edge_eV": 0.19, "share_on_the_guest": 0.47}, "film's_strain_energy_eV": 0.95, "atoms_within_3.6_Å_of_the_guest_xyz": "O -0.92 -1.18 1.44; O 0.89 1.98 -0.19; O 0.43 0.43 -2.30; O 1.58 -2.00 -0.23; O -2.08 1.35 1.24; Ta -0.64 2.60 0.91; Ta 0.12 -2.73 0.87; Ta 2.17 1.44 -1.54; O -1.21 -2.97 -0.45; O 0.49 2.17 2.51; Ta -2.70 -0.32 2.07; O -1.57 3.09 -0.78"}, "hops": [{"top_eV": 0.59, "neighbours_at_the_top_Å": "O 2.15, O 2.36, O 2.50", "next_site_eV": 0.33, "neighbours_there_Å": "O 2.07, O 2.15", "guest_moves_Å": 1.5, "film's_largest_move_Å": 0.5, "lesser_sites_passed": 1}, {"top_eV": 1.3, "neighbours_at_the_top_Å": "O 2.08, O 2.18, O 2.38, O 2.56", "next_site_eV": 0.66, "neighbours_there_Å": "O 2.04, O 2.08", "guest_moves_Å": 3.7, "film's_largest_move_Å": 0.5, "lesser_sites_passed": 2}, {"top_eV": 1.07, "top_is": "the highest point of a pull or a band, as no saddle converged", "neighbours_at_the_top_Å": "O 2.08, O 2.09", "next_site_eV": 0.34, "neighbours_there_Å": "O 2.00, O 2.04", "guest_moves_Å": 3.1, "film's_largest_move_Å": 0.4, "lesser_sites_passed": 1}, {"top_eV": 1.07, "neighbours_at_the_top_Å": "O 2.04, O 2.43, O 2.61", "next_site_eV": 0.13, "neighbours_there_Å": "O 2.03, O 2.05", "guest_moves_Å": 3.0, "film's_largest_move_Å": 0.5, "lesser_sites_passed": 2}, {"top_eV": 0.47, "neighbours_at_the_top_Å": "O 2.13, O 2.29, O 2.46", "next_site_eV": 0.26, "neighbours_there_Å": "O 2.08, O 2.10", "guest_moves_Å": 0.9, "film's_largest_move_Å": 0.7}, {"top_eV": 0.73, "neighbours_at_the_top_Å": "O 2.32, O 2.36, O 2.50", "next_site_eV": 0.72, "neighbours_there_Å": "O 2.22, O 2.32, O 2.45", "guest_moves_Å": 1.2, "film's_largest_move_Å": 0.2}], "film's_bonds_changed_at_the_end": "none", "lasting_change_in_the_film_eV": 0.0}}}, "run_times": ["further relaxations at one charge, in r²SCAN at the searches' cutoff, in our DFT code, 3 runs (106 atoms): 60 to 92 s each on one H100.", "a stretch of the search for hops, in r²SCAN at the searches' cutoff, in our DFT code, 3 runs (106 atoms): 544 to 1,130 s each on one H100.", "bands that could complete a lower chain, in r²SCAN at the searches' cutoff, in our DFT code, 3 runs (106 atoms): 31 to 38 s each on one H100.", "single points in r²SCAN, with the search for lower states, in our DFT code, 10 runs (105 to 106 atoms): 208 to 1,103 s each on 8 vCPUs (AMD EPYC 9755).", "single points in r²SCAN, then r²SCAN+rVV10, then PBEsol, with the search for lower states, in our DFT code, 8 runs (106 atoms): 169 to 437 s each on 8 vCPUs (AMD EPYC 9755).", "single points in HSE06, then DD-PBE0, with the search for lower states, in our DFT code, 8 runs (106 atoms): 17 to 39 s each on one H100.", "relaxations of the film with the guest taken out, in r²SCAN at the searches' cutoff, in our DFT code, 3 runs (105 atoms): 144 to 207 s each on 4 vCPUs (AMD EPYC 9755)."]}